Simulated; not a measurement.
{"formula": "GaAl3N4", "space_group": "Pm", "property": "point defect", "of": {"defect": "Ga on Al's site", "site": ["Al", "1a", 0.4985, 0, 0.3346]}, "method": {"name": "HSE06 supercell at one k-point, with the atoms held where r²SCAN left them after a search in PBEsol, and corrected for its size", "program": "VASP 6.6.1, with our DFT code for the band gap and the permittivities, and pydefect 0.10.1 for the correction", "known_error": "This sort of defect wasn't checked systematically, but donors' levels deeper than 0.1 eV were 0.3 eV from measured ones on average, and anion vacancies' 0.5 eV."}, "notes": ["VASP then ran HSE06 on one of the defect's structures and on the perfect cell, with the atoms held. Those are the states that were stable in r²SCAN or might become so, and the hybrid hasn't tested any other charge. The valence-band top is the perfect cell's highest level, moved by r²SCAN's step from its k-point to the true top, and the gap of 4.9 eV is HSE06's by our DFT code.", "An electron that might trap itself beside it wasn't sought. Only the nearest neighbours are listed, so longer bonds may be left out.", "The remaining notes are on the crystal's structure and ground state.", "The gap in r²SCAN is typically 20 to 30% too narrow, by our tests."], "caution": "Some of these results are doubtful; see the notes after them.", "values": {"host_band_gap_eV": 4.93, "stable_charges": [0], "transition_levels": []}, "structure": {"cell": {"a": 5.038, "b": 3.125, "c": 5.411, "beta": 90.04}, "sites": [["Ga", "1a", 0, 0, 0], ["Al", "1a", 0.4985, 0, 0.3346], ["Al", "1b", 0.4988, 0.5, 0.8313], ["Al", "1b", 0.9992, 0.5, 0.4989], ["N", "1a", 0.3888, 0, 0.9999], ["N", "1a", 0.8761, 0, 0.3403], ["N", "1b", 0.3768, 0.5, 0.4991], ["N", "1b", 0.8741, 0.5, 0.8255]], "relaxed_in": "r²SCAN", "starting_structure": "a calculated one from the Materials Project"}, "ground_state": {"method": "r²SCAN", "program": "our DFT code", "energy_above_hull_meV_per_atom": 4, "magnetic_order": "none"}, "notes_on_the_results": {"notes": ["Charges from +2 to −2 were calculated, in a supercell of 64 atoms whose images lie 9.7 Å apart. There, at one mean-value k-point, away from Γ, VASP relaxed 17 defect structures with PBEsol, and then, with r²SCAN, the best at each charge that the defect held. A relaxation stops, often at its first step in the second functional, once it is predicted to gain under 4 meV more in the first or 8 meV in the second, and that gain is counted. One that runs out of steps may have up to 50 meV left. The size correction (after Kumagai and Oba) uses a static permittivity of 8.1 to 9.4 by axis. Of three sites it is on the one that is lowest at a charge of 0, by 0.03 and 0.07 eV in PBEsol. Its other charges were started only there, and on another site its levels may differ.", "The defect is neutral at every Fermi level, with no level found in the gap. No positive state was found to be stable in the gap. No negative state was found to be stable in the gap.", "Counting from the valence-band top, the study from r²SCAN's energies, in the same gap, has no level in the gap.", "At a charge of 0, it has 4 N at 1.96 Å, where Al had 4 N at 1.90 Å.", "HSE06 often makes so wide a gap too narrow, by a few tenths of an eV or, in the widest, by over 2 eV, so levels may lie further from one edge or both than is given, and one just inside the true gap may be missed.", "Another form of this crystal is 3 meV per atom lower, so this one may be unstable to a distortion that this supercell can't hold."]}, "run_times": {"this_property": ["Our DFT code, r²SCAN single point (8 atoms, 108 k-points): 5 s on 4 vCPUs (AMD EPYC 9R45).", "Our DFT code, HSE06 single point with band energies (8 atoms, 72 k-points, bands at 2 k-points): 32 s on 16 vCPUs (Intel Xeon).", "Our DFT code, r²SCAN single point with band energies (8 atoms, 216 k-points, bands at 4 k-points): 9 s on 4 vCPUs (Intel Xeon Platinum 8375C).", "Our DFT code, r²SCAN DFPT Γ-point phonons, permittivity and Born charges with their ground state (8 atoms, 108 k-points, further k-points of its own for the field's response): 11 s on 16 vCPUs (Intel Xeon).", "pydefect, finite-size charge corrections, 16 runs: 2 to 3 s each on 4 vCPUs (Intel Xeon), summing to 33 s.", "Its runs, timed or not, include those on the perfect crystal, and the semilocal search for the defect's structures."]}}